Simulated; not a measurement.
{"series": "Two layers of PtS₂, antiparallel", "what_changes": "the biaxial strain", "about": "These values are gathered from the members' own records, and the series may have further members that aren't given here. A pair of members is compared in the methods that have both. The methods disagree on it if two put it in opposite orders, each by more than any stated margin, and it's otherwise too close to tell if one is within that margin. Signs are counted likewise. A percentage is null where the mean size is within the margin. Agreement between methods doesn't show that they're right.", "quantities": [{"quantity": "the size of the change in the potential's step between the two hollow stackings, in mV", "methods_and_checks": ["Plane-wave PAW DFT in VASP, for free-standing layers with static nuclei, each in its method's own structure. Any values in HSE06 or the RPA are instead single points on the r²SCAN+rVV10 structures. Each layer's type of structure is assumed, and it may never have been made in that form. r²SCAN+rVV10's steps are 10% off measured ones in bilayers and 20% in thicker stacks, for BN and dichalcogenides. It puts MoS₂'s above those of WS₂, MoSe₂ and WSe₂, where the one study of all four puts it lowest. Barriers, binding energies and gaps weren't checked against measurements, and the one wall's width that was is 51% too large. "], "members": [{"member": "−4% strain", "r²SCAN+rVV10": 155.2, "LDA": 256.2, "HSE06-D3(BJ)": 144.9}, {"member": "−2% strain", "r²SCAN+rVV10": 176.0, "LDA": 275.2, "HSE06-D3(BJ)": 166.8}, {"member": "0% strain", "r²SCAN+rVV10": 191.3, "LDA": 280.2, "HSE06-D3(BJ)": 183.7}, {"member": "+2% strain", "r²SCAN+rVV10": 200.6, "LDA": 270.6, "HSE06-D3(BJ)": 194.9}, {"member": "+4% strain", "r²SCAN+rVV10": 198.0, "LDA": 248.3, "HSE06-D3(BJ)": 194.9}], "agreement": {"margin": 1.0, "all methods": {"on_each_member's_sign": {"agree": 5, "disagree": 0}, "on_each_pair's_order": {"disagree": 5, "too_close_to_tell": 1}}, "LDA against r²SCAN+rVV10": {"on_each_member's_sign": {"agree": 5, "disagree": 0}, "on_each_pair's_order": {"agree": 5, "disagree": 5}, "mean_difference": 81.9, "mean_absolute_difference_as_percent_of_the_mean_size": 44.4, "mean_absolute_difference_in_changes_between_members_as_percent_of_their_mean_size": 115.8}, "HSE06-D3(BJ) against r²SCAN+rVV10": {"on_each_member's_sign": {"agree": 5, "disagree": 0}, "on_each_pair's_order": {"agree": 9, "disagree": 0, "too_close_to_tell": 1}, "mean_difference": -7.18, "mean_absolute_difference_as_percent_of_the_mean_size": 3.9, "mean_absolute_difference_in_changes_between_members_as_percent_of_their_mean_size": 15.9}}}, {"quantity": "the barrier to sliding out of the lower hollow, in meV per cell"}, {"quantity": "the binding energy, in meV/Å²"}, {"quantity": "the spacing in the lower hollow, in Å", "methods_and_checks": ["Plane-wave PAW DFT in VASP, for free-standing layers with static nuclei, each in its method's own structure. Any values in HSE06 or the RPA are instead single points on the r²SCAN+rVV10 structures. Each layer's type of structure is assumed, and it may never have been made in that form. r²SCAN+rVV10's steps are 10% off measured ones in bilayers and 20% in thicker stacks, for BN and dichalcogenides. It puts MoS₂'s above those of WS₂, MoSe₂ and WSe₂, where the one study of all four puts it lowest. Barriers, binding energies and gaps weren't checked against measurements, and the one wall's width that was is 51% too large. "], "members": [{"member": "−4% strain", "r²SCAN+rVV10": 3.054, "LDA": 2.763}, {"member": "−2% strain", "r²SCAN+rVV10": 2.986, "LDA": 2.691}, {"member": "0% strain", "r²SCAN+rVV10": 2.922, "LDA": 2.634}, {"member": "+2% strain", "r²SCAN+rVV10": 2.857, "LDA": 2.588}, {"member": "+4% strain", "r²SCAN+rVV10": 2.804, "LDA": 2.547}], "agreement": {"margin": 0.005, "all methods": {"on_each_member's_sign": {"agree": 5, "disagree": 0}, "on_each_pair's_order": {"agree": 10, "disagree": 0}}, "LDA against r²SCAN+rVV10": {"on_each_member's_sign": {"agree": 5, "disagree": 0}, "on_each_pair's_order": {"agree": 10, "disagree": 0}, "mean_difference": -0.28, "mean_absolute_difference_as_percent_of_the_mean_size": 9.6, "mean_absolute_difference_in_changes_between_members_as_percent_of_their_mean_size": 15.6}}}, {"quantity": "the gap in the hollow that is lower in r²SCAN+rVV10, in eV", "methods_and_checks": ["Plane-wave PAW DFT in VASP, for free-standing layers with static nuclei, each in its method's own structure. Any values in HSE06 or the RPA are instead single points on the r²SCAN+rVV10 structures. Each layer's type of structure is assumed, and it may never have been made in that form. r²SCAN+rVV10's steps are 10% off measured ones in bilayers and 20% in thicker stacks, for BN and dichalcogenides. It puts MoS₂'s above those of WS₂, MoSe₂ and WSe₂, where the one study of all four puts it lowest. Barriers, binding energies and gaps weren't checked against measurements, and the one wall's width that was is 51% too large. "], "members": [{"member": "−4% strain", "r²SCAN+rVV10": 1.415, "LDA": 0.955, "HSE06": 2.07}, {"member": "−2% strain", "r²SCAN+rVV10": 1.425, "LDA": 0.969, "HSE06": 2.062}, {"member": "0% strain", "r²SCAN+rVV10": 1.356, "LDA": 0.916, "HSE06": 1.944}, {"member": "+2% strain", "r²SCAN+rVV10": 1.229, "LDA": 0.839, "HSE06": 1.781}, {"member": "+4% strain", "r²SCAN+rVV10": 1.107, "LDA": 0.766, "HSE06": 1.623}], "agreement": {"margin": 0.02, "all methods": {"on_each_member's_sign": {"agree": 5, "disagree": 0}, "on_each_pair's_order": {"agree": 8, "disagree": 0}}, "LDA against r²SCAN+rVV10": {"on_each_member's_sign": {"agree": 5, "disagree": 0}, "on_each_pair's_order": {"agree": 9, "disagree": 0, "too_close_to_tell": 1}, "mean_difference": -0.417, "mean_absolute_difference_as_percent_of_the_mean_size": 32.0, "mean_absolute_difference_in_changes_between_members_as_percent_of_their_mean_size": 37.0}, "HSE06 against r²SCAN+rVV10": {"on_each_member's_sign": {"agree": 5, "disagree": 0}, "on_each_pair's_order": {"agree": 9, "disagree": 0, "too_close_to_tell": 1}, "mean_difference": 0.59, "mean_absolute_difference_as_percent_of_the_mean_size": 45.1, "mean_absolute_difference_in_changes_between_members_as_percent_of_their_mean_size": 44.2}}}, {"quantity": "a lone shear wall's width in the continuum model, in nm", "methods_and_checks": ["Plane-wave PAW DFT in VASP, for free-standing layers with static nuclei, each in its method's own structure. Any values in HSE06 or the RPA are instead single points on the r²SCAN+rVV10 structures. Each layer's type of structure is assumed, and it may never have been made in that form. r²SCAN+rVV10's steps are 10% off measured ones in bilayers and 20% in thicker stacks, for BN and dichalcogenides. It puts MoS₂'s above those of WS₂, MoSe₂ and WSe₂, where the one study of all four puts it lowest. Barriers, binding energies and gaps weren't checked against measurements, and the one wall's width that was is 51% too large. "], "members": [{"member": "−4% strain", "r²SCAN+rVV10": 3.53, "LDA": 2.72}, {"member": "−2% strain", "r²SCAN+rVV10": 3.39, "LDA": 2.69}, {"member": "0% strain", "r²SCAN+rVV10": 3.29, "LDA": 2.73}, {"member": "+2% strain", "r²SCAN+rVV10": 3.25, "LDA": 2.82}, {"member": "+4% strain", "r²SCAN+rVV10": 3.23, "LDA": 2.93}], "agreement": {"margin": 0.05, "all methods": {"on_each_member's_sign": {"agree": 5, "disagree": 0}, "on_each_pair's_order": {"agree": 0, "disagree": 5, "too_close_to_tell": 5}}, "LDA against r²SCAN+rVV10": {"on_each_member's_sign": {"agree": 5, "disagree": 0}, "on_each_pair's_order": {"agree": 0, "disagree": 5, "too_close_to_tell": 5}, "mean_difference": -0.56, "mean_absolute_difference_as_percent_of_the_mean_size": 16.8, "mean_absolute_difference_in_changes_between_members_as_percent_of_their_mean_size": 174.3}}}]}